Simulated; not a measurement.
{"formula": "CaMn2SbO4", "space_group": "C2/c", "property": "plasma frequency and Fermi velocity", "method": {"name": "r²SCAN+U (U = 1.7 eV on Mn)", "program": "The DFT code and BoltzTraP2 26.3.1", "known_error": "In our tests on 28 metals, its plasma frequencies missed the measured ones by 13% in the median and were mostly too high, most of all in the magnets Fe and FeSn, at 1.7 and 2.6 times the measured."}, "notes": ["These figures depend on the U, and this method can leave a real Mott insulator metallic.", "These are the figures of the magnetic order that is given, and can change much with that order.", "The remaining notes are on the crystal's structure and ground state.", "r²SCAN+U can choose the wrong magnetic order, or give one to a crystal that really has none."], "caution": "Some of these results are doubtful; see the notes after them.", "structure": {"cell": {"a": 8.833, "b": 9.066, "c": 6.571, "beta": 125.39}, "sites": [["Ca", "4c", 0.25, 0.25, 0], ["Mn", "4a", 0, 0, 0], ["Mn", "4d", 0.25, 0.25, 0.5], ["Sb", "4b", 0, 0.5, 0], ["O", "8f", 0.0311, 0.2486, 0.5364], ["O", "8f", 0.2001, 0.0116, 0.3869]], "relaxed_in": "r²SCAN+U (U = 1.7 eV on Mn)", "starting_structure": "a calculated one from the Alexandria database"}, "values": {"plasma_frequency_eV": null, "rms_fermi_velocity_1e5_m_per_s": null, "resistivity_times_mean_free_path_1e-16_ohm_m2": null, "spin_polarisation_of_current_percent": null}, "ground_state": {"method": "r²SCAN+U", "program": "dft", "energy_above_hull_meV_per_atom": 288, "magnetic_order": "ferrimagnetic", "kind_of_order_is_decided_in_this_method": false}, "notes_on_the_results": {"notes": ["BoltzTraP2 interpolated the bands from 16188 irreducible k-points. The sums over the Fermi surface are at 300 K, without spin–orbit coupling. The plasma frequency is Drude's, unscreened. All electrons are taken to have one mean free path λ, which isn't calculated. Correlations that make electrons heavier are left out. The figures below failed a check, so they are only a guide, and aren't given as values.", "The plasma frequency is 3.67 eV along c, 0.42 along b and 0.39 normal to the bc plane, with a root mean square of 2.15. The root-mean-square velocity is 7.14 × 10⁵ m/s.", "The resistivity times λ is 28.9 × 10⁻¹⁶ Ω m² along c, 1200 along b and 1700 normal to the bc plane, with a harmonic mean of 83.3. A product of over 999 isn't given as a value, since it is only rough, and the k-mesh's noise can make it far too low.", "The mean plasma frequency is 1.35 eV for the majority spin and 1.67 eV for the minority spin, which add in squares. In these sums the two spins have 0.02 and 0.03 states per eV and atom, with root-mean-square velocities of 6.65 and 7.53 × 10⁵ m/s. With one relaxation time, the current's spin polarisation is 21%, in favour of the minority spin.", "These figures aren't settled: between the two densest k-meshes that were used, the lowest, the middle and the highest plasma frequency differ by 0.04, 0.00 and 0.34 eV, and their root mean square by 9%.", "The remaining notes are on the crystal's structure and ground state.", "Its opposed Mn moments are equal, as in an antiferromagnet, and it counts as ferrimagnetic only because no symmetry relates their sites.", "The crystal comes out as a metal with its U, which suits insulators: a U favours moments, and an order of charges or orbitals that would open a gap can be missed."]}, "run_times": {"this_property": ["r²SCAN+U single point with band energies, 44 runs (16 atoms, 480 k-points, spin-polarised): from 43 s (bands at 109 k-points) to 2.5 min (bands at 670 k-points) on 16 vCPUs, summing to 66 min.", "BoltzTraP2, band interpolation and Boltzmann transport, 4 runs (16 atoms, 5 bands): from 3 s (109 irreducible k-points) to 24 s (2,008 irreducible k-points) on 4 vCPUs (AMD EPYC), summing to 37 s.", "BoltzTraP2, band interpolation and Boltzmann transport, 2 runs (16 atoms, 5 bands): 75 s (5,445 irreducible k-points) and 15 min (16,188 irreducible k-points) on 32 vCPUs (Intel Xeon).", "Together these used 26 vCPU-hours."]}}